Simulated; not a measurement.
{"formula": "AcMnAsO6", "space_group": "P312", "property": "relaxed structure and formation energy", "method": {"name": "r²SCAN+U (U = 1.7 eV on Mn)", "program": "dft", "known_error": "On oxides and halides with a U in our tests, it missed measured formation enthalpies by 0.03 eV per atom and volumes by 1% on average."}, "notes": ["A learned potential took the relaxation's first steps, and DFT finished it. No distortion of lower symmetry was looked for, except any that an order of spins or orbitals brings, so the crystal may be unstable against one.", "The values with spin–orbit coupling rest on a further run, with no atom moved and the spins started along c. All the others leave it out.", "The hull is built from a list of measured and predicted phases of these elements, in the same method. Most of those were relaxed by a learned potential and then loosely by DFT, which in a few left the potential's cell as it was.", "The energies of the metals with a U, and of O₂, F₂ and Cl₂, each have a shift that is fitted to measured formation enthalpies.", "Our list of phases has no other structure of this formula, so none was compared.", "Actinium has no stable isotope, so this crystal is radioactive.", "Its gap is called direct or indirect in the zone of the magnetic cell, which is twice as large as the crystal's primitive cell and folds its bands.", "In our tests on oxides, the gap in r²SCAN with a U missed measured ones by 0.5 eV on average, and was about as often too wide as too narrow.", "r²SCAN+U can choose the wrong magnetic order, or give one to a crystal that really has none."], "structure": {"cell": {"a": 4.971, "c": 5.39}, "sites": [["Mn", "1a", 0, 0, 0], ["Ac", "1d", "1/3", "2/3", 0.5], ["As", "1e", "2/3", "1/3", 0], ["O", "6l", 0.343, 0.0553, 0.8057]], "relaxed_in": "r²SCAN+U (U = 1.7 eV on Mn)", "before_relaxation": {"source": "a calculated one from the Alexandria database", "space_group": "P312", "cell": {"a": 5.05, "c": 5.396}, "sites": [["Mn", "1a", 0, 0, 0], ["Ac", "1d", "1/3", "2/3", 0.5], ["As", "1e", "2/3", "1/3", 0], ["O", "6l", 0.3433, 0.0547, 0.8023]]}}, "values": {"formation_energy_eV_per_atom": -2.402, "energy_above_hull_meV_per_atom": 41, "band_gap_eV": 3.02, "gap_is_direct": false, "least_direct_gap_eV": 3.1, "density_g_per_cm3": 6.52, "volume_Å3_per_atom": 12.82, "magnetic_order": "antiferromagnetic", "kind_of_order_is_decided_in_this_method": true, "net_moment_μB_per_formula_unit": 0.0, "formation_energy_with_spin_orbit_eV_per_atom": -2.4, "band_gap_with_spin_orbit_eV": 2.99, "dimensions_of_bonding": 3, "is_polar": false, "nearest_neighbours_Å": {"As–O": 1.84, "Mn–O": 1.9, "Ac–O": 2.52}, "neighbours": {"Mn": "6 O at 1.90 Å [MnO₆ octahedron, angles 78 to 99°]", "Ac": "6 O at 2.52 Å [AcO₆ octahedron, angles 82 to 99°]", "As": "6 O at 1.84 Å [AsO₆ octahedron, angles 81 to 99°]", "O": "1 As at 1.84 Å, 1 Mn at 1.90 Å (As–O–Mn 100°) and 1 Ac at 2.52 Å"}, "shortest_distances_of_other_pairs_Å": {"Mn–Ac": 3.94}, "lowest_mixture_of_other_formulas": [{"formula": "AcAsO4", "space_group": "P2_1/c", "share_of_atoms": 0.667, "formation_energy_eV_per_atom": -2.746, "structure_is_by_analogy": true}, {"formula": "MnO2", "space_group": "P4_2/mnm", "share_of_atoms": 0.333, "formation_energy_eV_per_atom": -1.836, "structure_is_from": "the Materials Project"}], "energy_above_that_mixture_meV_per_atom": 41}, "notes_on_the_results": {"notes": ["The lowest orders that were compared lie within 1 meV per magnetic atom of each other, so in this method the crystal would order only below about 10 K, if at all, unless other pairs of spins couple more strongly.", "Through its 6 O, Mn shares edges with 3 As, and corners with 6 Ac. Through its 6 O, Ac shares corners with 6 Mn and 6 As. Through its 6 O, As shares edges with 3 Mn, and corners with 6 Ac.", "The formation energy is relative to Mn's fitted energy, fcc Ac, black As (not its usual form) and O₂'s fitted energy.", "Occupations of the d shells' natural orbitals, out of 1 for each spin, with U = 1.7 eV on Mn: Mn, majority 0.99 × 3, 0.49 × 2 and minority 0.33 × 2, 0.13 × 2, 0.10."]}, "run_times": {"relaxation_and_ground_state": ["The learned potential PET-OMat, first guess at the structure, which DFT may not use (9 atoms): 11 s on 4 vCPUs (AMD EPYC).", "r²SCAN+U single point, 8 runs: from 8 s (9 atoms, 96 k-points, light settings) to 35 s (9 atoms, 448 k-points, spin-polarised) on 4 vCPUs, summing to 2.8 min.", "r²SCAN+U single point, 2 runs (spin-polarised): 58 s (36 atoms, 48 k-points, light settings) and 59 s (18 atoms, 224 k-points) on 16 vCPUs (AMD EPYC).", "r²SCAN+U relaxation (9 atoms, 96 k-points, spin-polarised, 6 steps): 59 s on 4 vCPUs (AMD EPYC).", "r²SCAN+U single point with band energies, 4 runs (18 atoms, spin-polarised): from 23 s (36 k-points, bands at 15 k-points) to 95 s (224 k-points, bands at 94 k-points) on 16 vCPUs (AMD EPYC), summing to 4.5 min.", "r²SCAN+U+SOC single point with band energies (18 atoms, 36 k-points, bands at 15 k-points): 81 s on 16 vCPUs (AMD EPYC).", "Together these used 2.3 vCPU-hours."]}}